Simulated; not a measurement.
{"material": "amorphous Ti₀.₇Si₀.₃O₁.₂₂N₀.₅₂ on Ge", "family": "amorphous insulators on silicon, germanium and other cubic channels", "design": {"channel": "Ge", "host": "Ti", "guest": "Si", "share": 0.3, "nitrogen": 0.3}, "what": "one periodic stack of amorphous Ti₀.₇Si₀.₃O₁.₂₂N₀.₅₂ and Ge(001), with two interfaces", "formula": "Ti35Ge88N30O71Si15", "method": "A stack is periodic, with two abrupt interfaces on Ge(001), and has no native oxide, interlayer, hydrogen or fixed charge. The insulator has just enough extra anions to take the electrons of the faces' cut bonds. The insulator was melted and quenched between the faces by the learned potential PET-MAD, with every mass set to 25 u, under restraints that keep the channel whole, its back bonds free of anions, the anions apart and the film unpolarised. Then r²SCAN relaxed it for up to about eight steps at one k-point, with the channel's inner planes held, and lined up the two sides by the potentials at their atoms. The insulator's edges are medians over 6 cells of the glass alone, which PET-MAD quenched and r²SCAN relaxed. They are from PBE0 with 1/ε∞ of exact exchange, in one snapshot of PET-MAD's zero-point and 300 K vibrations. The channel's edges are HSE06's at r²SCAN's lattice, with the valence edge raised as spin–orbit coupling raises r²SCAN's. The code is our DFT code, but for the channel's lattice and spin–orbit shift and the glass's ε∞, which are VASP's.", "check_against_measurements": {"summary": "This method failed its check, against internal photoemission from one group on 12 channels and photoemission from seven groups on silicon. Between channels, a change in the insulator's conduction edge over the channel's valence edge was 0.68 eV off (root mean square), where 0.5 was allowed and predicting no change gives 0.70. A change of insulator was 0.69 eV off for electrons, against 0.64, and 0.87 for holes, against 0.92. Without silica, both were about twice as far off as predicting no change. Against internal photoemission, the conduction edges of insulators other than silica lay 0.5 eV too low on silicon, on average, and 0.5 eV too high on germanium. Barriers for holes were 0.7 eV too high on average, and Al₂O₃'s and HfO₂'s on silicon 0.9 to 2.3 eV too high. Nine of the alloy channels weren't compared, SiGe among them. The channel's gap, which the barrier for electrons subtracts, is unchecked, as are the density, the permittivity and the bonds.", "properties": {}}, "caveats": ["The potential feels no long-range field, and it sets where the ions near the interface end up, and so the interface's dipole. Melting eight pairs again in r²SCAN moved their mean barriers by up to 0.7 eV, and the standard errors leave that out.", "A stack has a gap if r²SCAN gives it over 0.3 eV at its one k-point. The others are averaged in, and the mean is unsound if they are the majority.", "By our own rule, a cell is partly crystallised if its cations' strongest Bragg peak is over half a perfect crystal's. Glassy ones have 0.15 to 0.4 of it, and some lie between.", "The hybrid's gaps of these glasses can miss those of real films by about 2 eV either way. Silica's is 9.9 eV against a measured 8.9 (Afanas'ev and Stesmans, 2000)."], "this_stack": {"electron_barrier_ev": 0.815, "hole_barrier_ev": 2.477, "r2scan_gap_at_one_k_point_ev": 0.533}, "mean_of_all_stacks": {"electron_barrier_ev": 1.209, "hole_barrier_ev": 2.083, "percent_with_a_gap": 90.0}, "partly_crystallised": false, "strongest_bragg_peak_of_the_cations": 0.225, "mean_atom_of_the_channel_faces": {"bonds_to_insulator_anions": 2.0, "bonds_to_insulator_cations": 0.125, "bonds_along_the_face": 0.0, "share_with_under_four_bonds": 0.0}, "largest_force_left_ev_angstrom": 0.078, "quench_ps": 13.8, "structure_from_learned_potential": {"lattice_angstrom": [[11.361, 0.0, 0.0], [0.0, 11.361, 0.0], [0.0, 0.0, 31.105]], "sites_fractional": [["Ge", 0.9763, 0.9904, 0.4616], ["Ge", 0.276, 0.2867, 0.4488], ["Ge", 0.0228, 0.5179, 0.4478], ["Ge", 0.2317, 0.7237, 0.4576], ["Ge", 0.5209, 0.0223, 0.4534], ["Ge", 0.7241, 0.2359, 0.4599], ["Ge", 0.4908, 0.4848, 0.446], ["Ge", 0.758, 0.7855, 0.4628], ["Ge", 0.1331, 0.3852, 0.4023], ["Ge", 0.3756, 0.1282, 0.4104], ["Ge", 0.1259, 0.8816, 0.4168], ["Ge", 0.3753, 0.6314, 0.4086], ["Ge", 0.6285, 0.3677, 0.4071], ["Ge", 0.8735, 0.13, 0.4142], ["Ge", 0.6301, 0.8833, 0.4098], ["Ge", 0.8617, 0.6321, 0.4155], ["Ge", 0.0001, 0.2499, 0.366], ["Ge", 0.2494, 0.9991, 0.3674], ["Ge", 0.9978, 0.7529, 0.3689], ["Ge", 0.2584, 0.5088, 0.3611], ["Ge", 0.4998, 0.2471, 0.3637], ["Ge", 0.7561, 0.006, 0.3651], ["Ge", 0.5043, 0.7548, 0.3659], ["Ge", 0.7528, 0.5014, 0.3662], ["Ge", 0.125, 0.125, 0.3196], ["Ge", 0.375, 0.375, 0.3196], ["Ge", 0.125, 0.625, 0.3196], ["Ge", 0.375, 0.875, 0.3196], ["Ge", 0.625, 0.125, 0.3196], ["Ge", 0.875, 0.375, 0.3196], ["Ge", 0.625, 0.625, 0.3196], ["Ge", 0.875, 0.875, 0.3196], ["Ge", 0.0, 0.0, 0.2739], ["Ge", 0.25, 0.25, 0.2739], ["Ge", 0.0, 0.5, 0.2739], ["Ge", 0.25, 0.75, 0.2739], ["Ge", 0.5, 0.0, 0.2739], ["Ge", 0.75, 0.25, 0.2739], ["Ge", 0.5, 0.5, 0.2739], ["Ge", 0.75, 0.75, 0.2739], ["Ge", 0.125, 0.375, 0.2283], ["Ge", 0.375, 0.125, 0.2283], ["Ge", 0.125, 0.875, 0.2283], ["Ge", 0.375, 0.625, 0.2283], ["Ge", 0.625, 0.375, 0.2283], ["Ge", 0.875, 0.125, 0.2283], ["Ge", 0.625, 0.875, 0.2283], ["Ge", 0.875, 0.625, 0.2283], ["Ge", 0.0, 0.25, 0.1826], ["Ge", 0.25, 0.0, 0.1826], ["Ge", 0.0, 0.75, 0.1826], ["Ge", 0.25, 0.5, 0.1826], ["Ge", 0.5, 0.25, 0.1826], ["Ge", 0.75, 0.0, 0.1826], ["Ge", 0.5, 0.75, 0.1826], ["Ge", 0.75, 0.5, 0.1826], ["Ge", 0.125, 0.125, 0.137], ["Ge", 0.375, 0.375, 0.137], ["Ge", 0.125, 0.625, 0.137], ["Ge", 0.375, 0.875, 0.137], ["Ge", 0.625, 0.125, 0.137], ["Ge", 0.875, 0.375, 0.137], ["Ge", 0.625, 0.625, 0.137], ["Ge", 0.875, 0.875, 0.137], ["Ge", 0.0076, 0.9955, 0.091], ["Ge", 0.2441, 0.2546, 0.0885], ["Ge", 0.9981, 0.4947, 0.0897], ["Ge", 0.257, 0.7437, 0.0907], ["Ge", 0.5059, 0.9969, 0.0914], ["Ge", 0.7528, 0.2499, 0.0865], ["Ge", 0.4994, 0.4977, 0.0888], ["Ge", 0.7445, 0.7532, 0.0907], ["Ge", 0.1121, 0.3728, 0.0378], ["Ge", 0.3772, 0.1213, 0.0497], ["Ge", 0.1379, 0.8702, 0.046], ["Ge", 0.3632, 0.6112, 0.0411], ["Ge", 0.6282, 0.3851, 0.0392], ["Ge", 0.8812, 0.1101, 0.043], ["Ge", 0.6203, 0.8724, 0.0402], ["Ge", 0.8696, 0.6229, 0.0478], ["Ge", 0.0151, 0.2142, 0.9912], ["Ge", 0.2525, 0.0079, 0.999], ["Ge", 0.0106, 0.7365, 0.0067], ["Ge", 0.2039, 0.5209, 0.989], ["Ge", 0.4962, 0.2438, 0.0035], ["Ge", 0.8035, 0.9444, 0.9981], ["Ge", 0.4817, 0.7416, 0.9957], ["Ge", 0.7188, 0.556, 0.9953], ["N", 0.7659, 0.5681, 0.9387], ["O", 0.54, 0.887, 0.5787], ["Si", 0.1866, 0.5304, 0.6813], ["Ti", 0.6655, 0.1315, 0.6088], ["Si", 0.1105, 0.938, 0.7597], ["O", 0.7675, 0.4955, 0.6828], ["N", 0.8045, 0.1186, 0.5757], ["Si", 0.4542, 0.1974, 0.7463], ["O", 0.593, 0.7289, 0.6445], ["Si", 0.8461, 0.5835, 0.5704], ["Ti", 0.4142, 0.6455, 0.9004], ["O", 0.0033, 0.0305, 0.754], ["O", 0.2101, 0.9826, 0.7246], ["O", 0.9149, 0.6151, 0.5248], ["Ti", 0.7152, 0.4625, 0.6312], ["N", 0.7828, 0.0173, 0.9472], ["N", 0.9591, 0.5786, 0.7805], ["O", 0.5589, 0.4844, 0.8407], ["O", 0.7377, 0.6963, 0.7415], ["Ti", 0.6893, 0.8463, 0.7657], ["O", 0.5344, 0.8178, 0.7322], ["Si", 0.9381, 0.273, 0.8922], ["Ti", 0.8147, 0.2977, 0.5648], ["Ti", 0.6542, 0.5856, 0.816], ["N", 0.628, 0.6894, 0.979], ["O", 0.6773, 0.3776, 0.9], ["Si", 0.9298, 0.6146, 0.8347], ["N", 0.318, 0.7787, 0.8672], ["Ti", 0.1454, 0.9076, 0.5819], ["N", 0.101, 0.488, 0.7228], ["N", 0.9831, 0.2551, 0.5647], ["N", 0.2229, 0.6708, 0.6985], ["N", 0.581, 0.1191, 0.8751], ["O", 0.913, 0.7572, 0.8406], ["O", 0.1034, 0.5351, 0.6375], ["O", 0.3629, 0.3122, 0.6091], ["O", 0.7609, 0.3043, 0.5098], ["O", 0.0494, 0.5812, 0.8607], ["O", 0.9028, 0.3988, 0.9105], ["N", 0.2753, 0.9918, 0.941], ["O", 0.3052, 0.7537, 0.5065], ["Si", 0.379, 0.3989, 0.93], ["O", 0.0987, 0.6346, 0.9748], ["Si", 0.4923, 0.6186, 0.6518], ["O", 0.3717, 0.8528, 0.7834], ["O", 0.0761, 0.2411, 0.769], ["N", 0.8786, 0.4525, 0.5952], ["Ti", 0.4549, 0.9969, 0.7984], ["O", 0.7116, 0.9176, 0.7039], ["O", 0.7087, 0.4893, 0.7713], ["Ti", 0.8276, 0.5768, 0.7316], ["O", 0.5019, 0.4395, 0.547], ["O", 0.5327, 0.9233, 0.9264], ["Ti", 0.622, 0.0509, 0.9282], ["N", 0.9012, 0.8546, 0.4759], ["O", 0.8628, 0.118, 0.7014], ["Ti", 0.8903, 0.039, 0.9032], ["Ti", 0.4149, 0.7002, 0.7509], ["Ti", 0.6988, 0.3173, 0.7702], ["O", 0.4645, 0.0503, 0.7325], ["O", 0.3249, 0.5384, 0.8678], ["N", 0.4047, 0.1678, 0.7981], ["O", 0.3252, 0.1016, 0.6402], ["O", 0.2405, 0.4473, 0.9393], ["Ti", 0.036, 0.4176, 0.7674], ["O", 0.3878, 0.3089, 0.971], ["O", 0.4026, 0.9926, 0.8534], ["O", 0.9914, 0.401, 0.4845], ["Si", 0.7918, 0.8213, 0.856], ["O", 0.1271, 0.2924, 0.6423], ["N", 0.2241, 0.6795, 0.7905], ["Si", 0.2656, 0.8083, 0.818], ["O", 0.6153, 0.9863, 0.7969], ["O", 0.1673, 0.9142, 0.8068], ["Ti", 0.083, 0.3215, 0.5217], ["Ti", 0.2806, 0.2854, 0.6576], ["N", 0.1311, 0.8039, 0.6268], ["Ti", 0.9174, 0.7755, 0.5326], ["Si", 0.5736, 0.5591, 0.536], ["Ti", 0.5717, 0.8688, 0.6784], ["O", 0.6926, 0.7665, 0.8215], ["O", 0.0124, 0.2884, 0.8485], ["N", 0.4376, 0.3208, 0.8857], ["Si", 0.9523, 0.1063, 0.5617], ["N", 0.177, 0.4158, 0.8075], ["N", 0.229, 0.1742, 0.8708], ["Ti", 0.1966, 0.5575, 0.8372], ["O", 0.3157, 0.9264, 0.573], ["Si", 0.5728, 0.3581, 0.8653], ["Ti", 0.0995, 0.6617, 0.7473], ["Ti", 0.4188, 0.8327, 0.5364], ["Ti", 0.6651, 0.7596, 0.5742], ["O", 0.98, 0.074, 0.5109], ["Ti", 0.9689, 0.7496, 0.6464], ["O", 0.3843, 0.3867, 0.4688], ["O", 0.3742, 0.6645, 0.6255], ["N", 0.5458, 0.4885, 0.6324], ["O", 0.5145, 0.6881, 0.5473], ["O", 0.6231, 0.1233, 0.4765], ["Ti", 0.3962, 0.1687, 0.86], ["O", 0.0545, 0.8175, 0.741], ["N", 0.7278, 0.7848, 0.5219], ["O", 0.1292, 0.6126, 0.472], ["N", 0.7994, 0.5487, 0.8512], ["O", 0.5732, 0.6734, 0.8898], ["O", 0.9164, 0.8408, 0.9795], ["O", 0.1445, 0.1214, 0.9843], ["N", 0.3884, 0.7534, 0.9479], ["Ti", 0.7063, 0.1034, 0.8384], ["O", 0.4574, 0.516, 0.9365], ["O", 0.8819, 0.3474, 0.7462], ["N", 0.5772, 0.2743, 0.7382], ["Si", 0.7857, 0.4727, 0.8987], ["O", 0.9219, 0.8908, 0.6642], ["O", 0.3437, 0.2158, 0.7108], ["Ti", 0.9214, 0.187, 0.7513], ["N", 0.8618, 0.7234, 0.5953], ["O", 0.7917, 0.1689, 0.7846], ["O", 0.1366, 0.4282, 0.5596], ["N", 0.6954, 0.5744, 0.5687], ["O", 0.5882, 0.5556, 0.4839], ["O", 0.7602, 0.7852, 0.9051], ["O", 0.044, 0.9866, 0.8955], ["O", 0.5753, 0.1483, 0.9706], ["O", 0.1991, 0.2376, 0.4949], ["Ti", 0.0517, 0.4036, 0.6079], ["O", 0.5046, 0.6438, 0.7885], ["Ti", 0.1541, 0.2621, 0.8231], ["Ti", 0.1502, 0.0906, 0.9165], ["O", 0.6377, 0.285, 0.8253], ["Ti", 0.2769, 0.7672, 0.6541], ["O", 0.4637, 0.9322, 0.495], ["N", 0.6807, 0.3029, 0.6095], ["O", 0.5211, 0.1384, 0.5823], ["O", 0.5896, 0.018, 0.6446], ["O", 0.294, 0.4389, 0.6748], ["Ti", 0.5087, 0.3583, 0.597], ["Si", 0.676, 0.6859, 0.9262], ["N", 0.7985, 0.9704, 0.8567], ["N", 0.3974, 0.8973, 0.6636], ["N", 0.0019, 0.1926, 0.9316], ["O", 0.8307, 0.185, 0.877], ["Ti", 0.8728, 0.9619, 0.7134], ["O", 0.8313, 0.9007, 0.768], ["O", 0.0406, 0.0282, 0.5909], ["Ti", 0.3355, 0.0321, 0.6951], ["Ti", 0.3769, 0.8891, 0.9105], ["Ti", 0.4431, 0.0062, 0.6095], ["O", 0.9405, 0.658, 0.6928], ["O", 0.4622, 0.6172, 0.7025], ["O", 0.068, 0.8331, 0.5396]]}, "structure_after_r2scan": {"lattice_angstrom": [[11.361, 0.0, 0.0], [0.0, 11.361, 0.0], [0.0, 0.0, 31.105]], "sites_fractional": [["Ge", 0.9733, 0.9864, 0.4623], ["Ge", 0.2748, 0.2869, 0.4507], ["Ge", 0.0221, 0.5189, 0.4495], ["Ge", 0.2288, 0.723, 0.4585], ["Ge", 0.5208, 0.0235, 0.4543], ["Ge", 0.722, 0.2339, 0.4608], ["Ge", 0.4874, 0.4829, 0.4471], ["Ge", 0.7566, 0.7824, 0.4629], ["Ge", 0.1316, 0.3854, 0.404], ["Ge", 0.3736, 0.1285, 0.412], ["Ge", 0.1251, 0.881, 0.4179], ["Ge", 0.3734, 0.6308, 0.41], ["Ge", 0.6269, 0.3675, 0.4084], ["Ge", 0.8723, 0.1285, 0.4156], ["Ge", 0.6279, 0.8834, 0.4107], ["Ge", 0.8602, 0.6295, 0.4166], ["Ge", 0.9996, 0.2495, 0.3662], ["Ge", 0.2488, 0.9984, 0.3673], ["Ge", 0.9964, 0.7521, 0.3693], ["Ge", 0.2573, 0.5074, 0.3615], ["Ge", 0.4989, 0.2463, 0.364], ["Ge", 0.7547, 0.0054, 0.3652], ["Ge", 0.5027, 0.7537, 0.3658], ["Ge", 0.7521, 0.5005, 0.3661], ["Ge", 0.125, 0.125, 0.3196], ["Ge", 0.375, 0.375, 0.3196], ["Ge", 0.125, 0.625, 0.3196], ["Ge", 0.375, 0.875, 0.3196], ["Ge", 0.625, 0.125, 0.3196], ["Ge", 0.875, 0.375, 0.3196], ["Ge", 0.625, 0.625, 0.3196], ["Ge", 0.875, 0.875, 0.3196], ["Ge", 0.0, 0.0, 0.2739], ["Ge", 0.25, 0.25, 0.2739], ["Ge", 0.0, 0.5, 0.2739], ["Ge", 0.25, 0.75, 0.2739], ["Ge", 0.5, 0.0, 0.2739], ["Ge", 0.75, 0.25, 0.2739], ["Ge", 0.5, 0.5, 0.2739], ["Ge", 0.75, 0.75, 0.2739], ["Ge", 0.125, 0.375, 0.2283], ["Ge", 0.375, 0.125, 0.2283], ["Ge", 0.125, 0.875, 0.2283], ["Ge", 0.375, 0.625, 0.2283], ["Ge", 0.625, 0.375, 0.2283], ["Ge", 0.875, 0.125, 0.2283], ["Ge", 0.625, 0.875, 0.2283], ["Ge", 0.875, 0.625, 0.2283], ["Ge", 0.0, 0.25, 0.1826], ["Ge", 0.25, 0.0, 0.1826], ["Ge", 0.0, 0.75, 0.1826], ["Ge", 0.25, 0.5, 0.1826], ["Ge", 0.5, 0.25, 0.1826], ["Ge", 0.75, 0.0, 0.1826], ["Ge", 0.5, 0.75, 0.1826], ["Ge", 0.75, 0.5, 0.1826], ["Ge", 0.125, 0.125, 0.137], ["Ge", 0.375, 0.375, 0.137], ["Ge", 0.125, 0.625, 0.137], ["Ge", 0.375, 0.875, 0.137], ["Ge", 0.625, 0.125, 0.137], ["Ge", 0.875, 0.375, 0.137], ["Ge", 0.625, 0.625, 0.137], ["Ge", 0.875, 0.875, 0.137], ["Ge", 0.0064, 0.9979, 0.0918], ["Ge", 0.2428, 0.2547, 0.0897], ["Ge", 0.9964, 0.4951, 0.0908], ["Ge", 0.2562, 0.7442, 0.0916], ["Ge", 0.5047, 0.9994, 0.0923], ["Ge", 0.751, 0.2515, 0.0878], ["Ge", 0.4974, 0.4989, 0.0895], ["Ge", 0.7414, 0.7546, 0.0913], ["Ge", 0.11, 0.3725, 0.0397], ["Ge", 0.3765, 0.124, 0.0506], ["Ge", 0.137, 0.8725, 0.0474], ["Ge", 0.362, 0.6125, 0.0419], ["Ge", 0.6269, 0.3863, 0.0404], ["Ge", 0.8764, 0.111, 0.0447], ["Ge", 0.616, 0.8749, 0.0413], ["Ge", 0.8667, 0.6227, 0.0496], ["Ge", 0.0116, 0.2138, 0.9946], ["Ge", 0.2496, 0.012, 0.0017], ["Ge", 0.0073, 0.7381, 0.0103], ["Ge", 0.2009, 0.5217, 0.9924], ["Ge", 0.4952, 0.2469, 0.0052], ["Ge", 0.7983, 0.9457, 0.0011], ["Ge", 0.4809, 0.7438, 0.9982], ["Ge", 0.7176, 0.5562, 0.9972], ["N", 0.7622, 0.5678, 0.9404], ["O", 0.5381, 0.8834, 0.5812], ["Si", 0.182, 0.5306, 0.6834], ["Ti", 0.664, 0.1298, 0.6104], ["Si", 0.1042, 0.9372, 0.7613], ["O", 0.7604, 0.4942, 0.6844], ["N", 0.8035, 0.1166, 0.5784], ["Si", 0.4428, 0.1976, 0.7486], ["O", 0.588, 0.724, 0.6467], ["Si", 0.8421, 0.5808, 0.5717], ["Ti", 0.4076, 0.6479, 0.9039], ["O", 0.9989, 0.0315, 0.756], ["O", 0.2045, 0.9756, 0.7257], ["O", 0.9096, 0.6109, 0.5261], ["Ti", 0.7103, 0.4611, 0.6326], ["N", 0.7793, 0.0163, 0.9498], ["N", 0.9545, 0.5761, 0.7824], ["O", 0.5557, 0.49, 0.8427], ["O", 0.734, 0.6913, 0.7492], ["Ti", 0.6821, 0.8467, 0.7674], ["O", 0.5302, 0.8187, 0.734], ["Si", 0.9312, 0.2707, 0.8953], ["Ti", 0.814, 0.2966, 0.5658], ["Ti", 0.6512, 0.5865, 0.815], ["N", 0.6266, 0.689, 0.9818], ["O", 0.6718, 0.3796, 0.9011], ["Si", 0.9242, 0.6169, 0.8363], ["N", 0.3108, 0.7805, 0.8701], ["Ti", 0.1435, 0.904, 0.5821], ["N", 0.0997, 0.4908, 0.726], ["N", 0.9826, 0.252, 0.5659], ["N", 0.2183, 0.6718, 0.7007], ["N", 0.5759, 0.1208, 0.8775], ["O", 0.9054, 0.7595, 0.8415], ["O", 0.0961, 0.5342, 0.6406], ["O", 0.3603, 0.3107, 0.6119], ["O", 0.759, 0.3022, 0.5116], ["O", 0.0422, 0.5854, 0.8636], ["O", 0.8965, 0.3983, 0.9117], ["N", 0.2708, 0.996, 0.9437], ["O", 0.3028, 0.7571, 0.5074], ["Si", 0.3731, 0.4009, 0.9322], ["O", 0.0954, 0.6349, 0.9792], ["Si", 0.4875, 0.614, 0.6533], ["O", 0.3664, 0.8514, 0.7864], ["O", 0.0685, 0.242, 0.7718], ["N", 0.8745, 0.4495, 0.5968], ["Ti", 0.4469, 0.9963, 0.8005], ["O", 0.7096, 0.9078, 0.704], ["O", 0.7038, 0.4837, 0.7724], ["Ti", 0.8245, 0.5751, 0.7331], ["O", 0.4979, 0.4381, 0.5491], ["O", 0.5255, 0.9269, 0.9305], ["Ti", 0.6186, 0.052, 0.9303], ["N", 0.901, 0.8485, 0.4768], ["O", 0.855, 0.1151, 0.7034], ["Ti", 0.8847, 0.0365, 0.9052], ["Ti", 0.4113, 0.7018, 0.7518], ["Ti", 0.6895, 0.3145, 0.7716], ["O", 0.4551, 0.0506, 0.7354], ["O", 0.315, 0.5387, 0.8723], ["N", 0.3955, 0.1683, 0.8007], ["O", 0.3257, 0.1007, 0.642], ["O", 0.2341, 0.4458, 0.9431], ["Ti", 0.0317, 0.4162, 0.7691], ["O", 0.3851, 0.31, 0.973], ["O", 0.3963, 0.9948, 0.8558], ["O", 0.9937, 0.4039, 0.4878], ["Si", 0.784, 0.8221, 0.8578], ["O", 0.1209, 0.291, 0.6453], ["N", 0.2141, 0.6798, 0.7938], ["Si", 0.2587, 0.8086, 0.8205], ["O", 0.6077, 0.9871, 0.7992], ["O", 0.1622, 0.9159, 0.8087], ["Ti", 0.0848, 0.3223, 0.5239], ["Ti", 0.2755, 0.2851, 0.6598], ["N", 0.1283, 0.8023, 0.6278], ["Ti", 0.9152, 0.772, 0.5323], ["Si", 0.571, 0.5563, 0.5373], ["Ti", 0.5676, 0.8652, 0.679], ["O", 0.6831, 0.7696, 0.824], ["O", 0.0072, 0.279, 0.8519], ["N", 0.4326, 0.3237, 0.8879], ["Si", 0.951, 0.1033, 0.5628], ["N", 0.1673, 0.4151, 0.8119], ["N", 0.2251, 0.1773, 0.874], ["Ti", 0.1896, 0.5588, 0.8403], ["O", 0.3144, 0.924, 0.5752], ["Si", 0.5664, 0.3622, 0.8667], ["Ti", 0.0939, 0.6622, 0.7498], ["Ti", 0.4182, 0.8325, 0.5368], ["Ti", 0.661, 0.7585, 0.5745], ["O", 0.9741, 0.0671, 0.5125], ["Ti", 0.9658, 0.747, 0.6473], ["O", 0.382, 0.3869, 0.4715], ["O", 0.3696, 0.6603, 0.6273], ["N", 0.5415, 0.4833, 0.6346], ["O", 0.512, 0.6858, 0.5486], ["O", 0.6205, 0.124, 0.479], ["Ti", 0.3913, 0.1699, 0.8624], ["O", 0.0448, 0.8164, 0.7443], ["N", 0.7259, 0.7841, 0.5229], ["O", 0.127, 0.6132, 0.475], ["N", 0.7937, 0.5511, 0.8524], ["O", 0.5658, 0.6767, 0.8939], ["O", 0.91, 0.8412, 0.984], ["O", 0.1428, 0.1253, 0.9876], ["N", 0.3832, 0.7564, 0.9509], ["Ti", 0.6984, 0.1034, 0.8398], ["O", 0.4499, 0.5189, 0.9401], ["O", 0.8802, 0.3469, 0.7468], ["N", 0.5669, 0.2726, 0.7402], ["Si", 0.7807, 0.4741, 0.8997], ["O", 0.9225, 0.888, 0.6656], ["O", 0.3321, 0.215, 0.7134], ["Ti", 0.9154, 0.1868, 0.7528], ["N", 0.8595, 0.7191, 0.597], ["O", 0.786, 0.1713, 0.7867], ["O", 0.1362, 0.4264, 0.5638], ["N", 0.6913, 0.5718, 0.5707], ["O", 0.5855, 0.5517, 0.4856], ["O", 0.7561, 0.7851, 0.9071], ["O", 0.0393, 0.9871, 0.9001], ["O", 0.5773, 0.1502, 0.9735], ["O", 0.2015, 0.2382, 0.4982], ["Ti", 0.0473, 0.4015, 0.6102], ["O", 0.4992, 0.6451, 0.7899], ["Ti", 0.1486, 0.2597, 0.8259], ["Ti", 0.1451, 0.0938, 0.9195], ["O", 0.6275, 0.2855, 0.8267], ["Ti", 0.2729, 0.7643, 0.6552], ["O", 0.4659, 0.9351, 0.4976], ["N", 0.6781, 0.3004, 0.6109], ["O", 0.5184, 0.1368, 0.5842], ["O", 0.5853, 0.0178, 0.647], ["O", 0.2889, 0.4383, 0.6771], ["Ti", 0.5056, 0.3539, 0.598], ["Si", 0.6724, 0.6861, 0.9288], ["N", 0.7898, 0.9717, 0.8594], ["N", 0.3928, 0.8939, 0.6657], ["N", 0.9965, 0.1939, 0.9355], ["O", 0.823, 0.1832, 0.8805], ["Ti", 0.8676, 0.9592, 0.7147], ["O", 0.8233, 0.906, 0.7698], ["O", 0.0408, 0.0261, 0.5921], ["Ti", 0.3307, 0.0282, 0.6967], ["Ti", 0.3707, 0.8918, 0.9128], ["Ti", 0.4385, 0.0069, 0.6109], ["O", 0.9318, 0.6574, 0.6949], ["O", 0.4582, 0.6157, 0.7042], ["O", 0.0649, 0.8295, 0.5405]]}, "definitions": "The barrier for holes is the channel's valence edge less the insulator's, and that for electrons is the insulator's conduction edge less the channel's. By our own rule, the glass's valence edge passes over one filled level for every 20 anions, which in oxides usually puts it 0.2 to 0.7 eV under the highest, and with nitrogen can put it further. Its conduction edge passes over up to as many empty levels that are spread over fewer than ten atoms.", "run_times": ["r²SCAN and HSE06 on the channel's crystal in our DFT code (8 atoms): 44 s on 16 vCPUs (Intel Xeon).", "melt, quench and vibrations of the glass with PET-MAD, 6 runs (110 atoms): 1,357 to 1,511 s each on 4 vCPUs (Intel Xeon).", "r²SCAN relaxation of the glass in our DFT code, 6 runs (110 atoms): 198 to 431 s each on 16 vCPUs (AMD EPYC, Intel Xeon).", "levels of the glass in our DFT code, once with HSE06 and twice with dielectric-dependent PBE0, 6 runs (110 atoms): 346 to 658 s each on 16 vCPUs (AMD EPYC, Intel Xeon).", "melt and quench of the insulator on the channel with PET-MAD, 10 runs (239 atoms): 668 to 1,342 s each on 16 vCPUs (AMD EPYC, Intel Xeon).", "r²SCAN relaxation of the stack in our DFT code, 10 runs (239 atoms): 258 to 755 s each on 16 vCPUs (AMD EPYC, Intel Xeon)."]}